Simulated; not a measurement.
{"formula": "Fe2AlO4", "space_group": "Fd-3m", "property": "surface energy and work function", "of": {"face": "(1 0 0)", "termination": "half a plane of Fe2O4, with Al at 1.03 Å beneath it as cut"}, "method": {"name": "r²SCAN on a slab", "program": "dft", "known_error": "In our r²SCAN tests on four faces of Fe and Ni, work functions were 0.25 to 1.0 eV too low, and Fe's mean surface energy matched measurement; other magnets' are untested."}, "notes": ["The slab was started in the crystal's magnetic order, and no other was tried at the face.", "The surface stress is rough: in our test on one face of a metal, it went from 0.8 to 1.9 N/m with the mesh and the thickness.", "The moments are sizes, for each element's outermost atoms, however deep those lie. Each is within a sphere whose radius is about 0.4 of its atom's shortest bond, so a change in that bond at the face changes the value by that alone.", "The cut leaves half of one plane on each side, and a face that ends in a whole plane can have very different values.", "The cut breaks 29.3 Fe–O (2.07 Å) bonds per nm², for the two new faces together.", "The slab's atoms weren't shaken in DFT, so any distortion that orders the orbitals at the face may have been missed. In our tests with a U on six faces whose ions have a choice of orbitals, shaking lowered two surface energies, by 12 and 23%.", "The slab is bare and stoichiometric. A learned potential (PET-OMat) chose its cut and starting positions, from which r²SCAN relaxed it, with its middle held. A reconstruction may have been missed, and no other thickness was tried.", "The remaining notes are on the crystal's structure and ground state.", "Without a U, r²SCAN can turn an insulating oxide or halide with moments into a metal.", "r²SCAN can give a metal moments that are too large, or that the real one lacks, and can choose the wrong order.", "r²SCAN puts the magnetic metals Cr, Fe and Co too low in energy beside many of their compounds, so this crystal's energy above the hull may be too high."], "caution": "Some of these results are doubtful; see the notes after them.", "structure": {"origin_choice": 2, "cell": {"a": 8.266}, "sites": [["Fe", "16c", 0, 0, 0], ["Al", "8b", 0.375, 0.375, 0.375], ["O", "32e", 0.2503, 0.2503, 0.2503]], "relaxed_in": "r²SCAN", "starting_structure": "a calculated one from the Materials Project", "slab": {"atoms": 42, "thickness_A": 12.4, "surface_cell": {"a": 5.85, "b": 5.85, "gamma": 90.0}}}, "values": {"surface_energy_J_per_m2": 1.52, "work_function_eV": 6.51, "tensile_surface_stress_averaged_over_directions_N_per_m": 0.1, "outer_atoms_move_out_from_slab_middle_A": {"Fe": -0.48, "O": 0.21}, "moment_within_spheres_of_topmost_atoms_μB": {"Fe": 3.47}, "their_moment_within_spheres_in_the_crystal_μB": {"Fe": 3.75}}, "ground_state": {"method": "r²SCAN", "program": "dft", "energy_above_hull_meV_per_atom": 65, "magnetic_order": "ferromagnetic"}, "notes_on_the_results": {"notes": ["Relaxing moves Fe atoms by up to 1.6 Å, so the values are of a face that has rearranged, and may no longer end as it was cut.", "In r²SCAN+U (U = 2.5 eV on Fe) the crystal has a gap of 0.14 eV. Here it's relaxed and cut without the U, which our slabs keep only for closed shells, or for magnets with a clear gap. The slab's d or f electrons may still have settled in other orbitals than the crystal's, which isn't checked directly.", "The remaining notes are on the crystal's structure and ground state.", "The Fe ions lie on a symmetry axis and, by a rough count from the net moment, may have their d level partly filled, and no run started from a Jahn–Teller distortion that alternates from ion to ion. So r²SCAN could have missed a gap that needs such a distortion, or an order of the orbitals or charges."]}, "run_times": {"this_property": ["The learned potential PET-OMat, first guess at the structure, which DFT may not use (14 atoms): 13 s on 4 vCPUs (AMD EPYC).", "The learned potential PET-OMat, screening and relaxations of candidate slabs, 4 runs: from 94 s (at most 96 atoms, 1 face) to 6.9 min (at most 96 atoms, 6 faces) on 16 vCPUs (AMD EPYC), summing to 19 min.", "r²SCAN relaxation in a fixed cell, 6 runs (spin-polarised, cell with vacuum): from 82 s (56 atoms, 35 k-points, 7 steps) to 10 min (42 atoms, 49 k-points, 10 steps) on 16 vCPUs, summing to 23 min.", "r²SCAN single point, 10 runs (spin-polarised): from 42 s (14 atoms, 1,610 k-points) to 3.4 min (84 atoms, 60 k-points, cell with vacuum) on 16 vCPUs, summing to 17 min.", "Together these used 16 vCPU-hours.", "These runs were for 6 cuts of its faces together."]}}